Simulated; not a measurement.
{"formula": "Ba2TiVS6", "space_group": "P-3m1", "property": "orbital make-up of the electronic states", "method": {"name": "r²SCAN, with Löwdin's projections of the states", "program": "our DFT code", "known_error": "In our tests on 61 crystals, our DFT code and VASP agreed within 0.05 eV on a centre and 1 point on a share nine times in ten, but another choice of orbitals often changes a share by 10 to 60% of itself, and typically moves a centre by 0.1 eV, or by 0.3 for an early metal's d and 0.7 for a metal's p."}, "notes": ["Our DFT code projects the states on free atoms' orbitals, made orthogonal by Löwdin's method, and our own script averages over energy, so counts and shares are approximate.", "A shell's centre is the mean energy of the middle 80% of its filled states, over all its element's atoms, and its marks are the means around their 10% and 90% points. Its count includes its share of the bonds, so a formally empty shell has one too.", "Energies are from the valence-band top, and states are counted down to −17 eV. A shell may have gaps between its marks, so its centre is a mean and needn't be a level. Weight in a distant band can pull a mark far out, and the centre too.", "The shares of the highest filled and the lowest empty state are means over any states that are degenerate with them. Those within 0.3 eV can differ, since a flatter band nearby can outweigh that state.", "The rest of the states lies in shells that aren't named, such as most elements' outer s, or in no orbital, as between the atoms. Most metals' empty p shells aren't projected on, so their neighbours' counts and shares take in part of that weight.", "The empty d shell of Ba is projected on for the shares, and not for the counts.", "The d shell of Ba is wide enough to take in part of the neighbours' states, so its weight in the filled states can be too high.", "These states are calculated without spin–orbit coupling, which would split Ba 5p.", "The remaining notes are on the crystal's structure and ground state.", "r²SCAN can choose the wrong magnetic order, or give one to a crystal that really has none."], "caution": "The crystal's structure or ground state is in some doubt; see the notes after the results.", "values": {"filled_shells": {"Ba 5p": {"electrons_per_atom": 6.0, "centre_eV": -12.92, "lower_mark_eV": -13.6, "upper_mark_eV": -12.1}, "Ti 3d": {"electrons_per_atom": 2.7, "centre_eV": null, "lower_mark_eV": null, "upper_mark_eV": -1.4}, "V 3d": {"electrons_per_atom": 3.6, "centre_eV": -3.06, "lower_mark_eV": null, "upper_mark_eV": -0.8}, "S 3p": {"electrons_per_atom": 4.9, "centre_eV": -2.69, "lower_mark_eV": -4.4, "upper_mark_eV": -0.7}}, "shares_within_0.3_eV_of_the_valence_band_top_percent": {"S 3p": 68, "V 3d": 25, "Ti 3d": 3, "Ba 5d": 2, "the rest": 2}, "shares_within_0.3_eV_of_the_conduction_band_bottom_percent": {"V 3d": 73, "S 3p": 19, "Ti 3d": 3, "Ba 5d": 3, "the rest": 3}, "shares_of_the_highest_filled_state_percent": {"S 3p": 57, "V 3d": 37, "Ti 3d": 2, "Ba 5d": 2, "the rest": 1}, "shares_of_the_lowest_empty_state_percent": {"V 3d": 77, "S 3p": 14, "Ba 5d": 4, "Ti 3d": 1, "the rest": 4}}, "structure": {"cell": {"a": 6.783, "c": 5.685}, "sites": [["Ba", "2d", "1/3", "2/3", 0.2565], ["Ti", "1a", 0, 0, 0], ["V", "1b", 0, 0, 0.5], ["S", "6i", 0.1647, 0.8353, 0.7437]], "relaxed_in": "r²SCAN", "starting_structure": "a calculated one from the Materials Project"}, "ground_state": {"method": "r²SCAN", "program": "our DFT code", "energy_above_hull_meV_per_atom": 28, "magnetic_order": "antiferromagnetic", "kind_of_order_is_decided_in_this_method": false}, "notes_on_the_results": {"notes": ["Part of Ti 3d lies far down, among the s bands, which pull its lower mark down to −8.1 eV, and can pull its centre too, which comes out at −3.16 eV, so neither is given as a value.", "Part of V 3d lies far down, among the s bands, which pull its lower mark down to −6.4 eV, so that isn't given as a value.", "The highest energy at which Ba 5p holds most of the states is −12.60 eV, with no empty range between that and the next filled states.", "The remaining notes are on the crystal's structure and ground state.", "The magnetic order is undecided, since the states that were compared may fill their orbitals differently.", "Calculated moments can open a gap as narrow as this crystal's in one that is really a metal, as r²SCAN's do in TaSe₂, though a real gap may also be wider."]}, "run_times": {"this_property": ["Our DFT code, r²SCAN single point with density of states, 2 runs (20 atoms, 5×5×5 k-mesh, 10×10×10 k-mesh for the density of states, spin-polarised): 2.0 min each on 16 vCPUs (AMD EPYC).", "Of these, the runs added for the analysis of the shells (methods run: r²SCAN) used 32 vCPU-minutes.", "Of these, the runs added for the analysis of the band edges (methods run: r²SCAN) used 33 vCPU-minutes.", "A calculation may also rest on runs that weren't added for it."]}}